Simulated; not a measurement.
{"formula": "YMn2Pd9", "space_group": "P4/mmm", "property": "Bader charges", "method": {"name": "r²SCAN, with Bader's analysis of the density", "program": "our DFT code", "known_error": "In our tests on over 100 crystals, our DFT code's and VASP's mean charges of an element differed by 0.01 e in the median, and by about 0.3 e at most, in perchlorates, where our DFT code's match a calculation with all the electrons."}, "notes": ["Sites are numbered by element in the order of the structure's list, and are given only where an element's atoms differ by 0.05 e or more.", "A Bader charge is not an oxidation state: in a salt it's usually smaller, and in an alloy it also counts how the atoms share the space.", "Our own script averages the atoms' charges, and gives any maximum of the density on a bond between two like atoms of a non-metal or metalloid to those atoms.", "Electrons between the atoms, as in an electride, count as an atom's unless the density has a maximum there.", "The remaining notes are on the crystal's structure and ground state.", "r²SCAN can give a metal moments that are too large, or that the real one lacks, and can choose the wrong order."], "structure": {"cell": {"a": 3.987, "c": 11.809}, "sites": [["Y", "1a", 0, 0, 0], ["Mn", "2g", 0, 0, 0.3406], ["Pd", "1c", 0.5, 0.5, 0], ["Pd", "2e", 0, 0.5, 0.5], ["Pd", "2h", 0.5, 0.5, 0.3388], ["Pd", "4i", 0, 0.5, 0.1791]], "relaxed_in": "r²SCAN", "starting_structure": "a calculated one from the Alexandria database"}, "values": {"mean_charges_e": {"Y": 1.73, "Mn": 0.97, "Pd": -0.41}, "charges_of_unlike_sites_e": {"Pd1": -0.6, "Pd2": -0.34, "Pd3": -0.3, "Pd4": -0.45}, "mean_basin_volumes_Å3": {"Y": 12.9, "Mn": 11.0, "Pd": 17.0}}, "ground_state": {"method": "r²SCAN", "program": "our DFT code", "energy_above_hull_meV_per_atom": 18, "magnetic_order": "antiferromagnetic"}, "run_times": {"this_property": ["Our DFT code, r²SCAN single point with Bader charges (24 atoms, 324 k-points, spin-polarised): 63 s on 16 vCPUs (AMD EPYC)."]}}